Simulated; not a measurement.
{"formula": "PdAl", "space_group": "Pm-3m", "property": "relaxed structure and ground state", "method": {"name": "vdW-DF3-opt2", "program": "VASP 6.6.1", "in_general": "The crystal is relaxed with density functional theory in VASP, a plane-wave PAW code, using vdW-DF3-opt2, a nonlocal van der Waals functional, with spin. DFT starts from a learned potential's guess (PET-MAD or PET-OMat) where that lies near the starting structure, and from the starting structure too where the guess goes far. A few collinear magnetic orders are tried wherever a moment survives, and the relaxation keeps the starting symmetry unless such an order lowers it. All this is at 0 K, for perfectly ordered crystals, without zero-point energy, spin–orbit coupling or a Hubbard U. VASP gives the energies, forces and stresses, and our own optimiser moves the atoms and the cell, with the stress corrected for the finite cutoff."}, "structure": {"cell": {"a": 3.058}, "sites": [["Pd", "1a", 0, 0, 0], ["Al", "1b", 0.5, 0.5, 0.5]], "relaxed_in": "vdW-DF3-opt2", "starting_structure": "a calculated one from the Materials Project", "before_relaxation": {"space_group": "Pm-3m", "cell": {"a": 3.051}, "sites": [["Pd", "1a", 0, 0, 0], ["Al", "1b", 0.5, 0.5, 0.5]]}}, "values": {"volume_Å3_per_atom": 14.29, "density_g_per_cm3": 7.75, "formation_energy_eV_per_atom": -0.876, "band_gap_eV": 0.0, "magnetic_order": "none"}, "notes_on_the_results": {"notes": ["Relaxed PdAl: space group Pm-3m, 2 atoms in the primitive cell, 14.29 Å³ per atom, 7.75 g/cm³", "Neighbours: Pd has 8 Al at 2.65 Å and 6 Pd at 3.06 Å. Al has 8 Pd at 2.65 Å and 6 Al at 3.06 Å.", "Formation energy: −0.876 eV per atom, from fcc Pd (space group Fm-3m, ferromagnetic in vdW-DF3-opt2, unlike the real metal) and fcc Al (space group Fm-3m).", "Magnetism: no moments. No lower state came from starting with parallel spins.", "Band gap (vdW-DF3-opt2): none, so it is a metal. The density of states at the Fermi level, averaged over about 0.1 eV, is 0.31 per eV per atom."]}, "run_times": {"this_calculation": ["VASP, vdW-DF3-opt2 single point, 3 runs (2 atoms, light settings): from 10 s (1,372 k-points) to 17 s (1,372 k-points, spin-polarised) on 16 vCPUs, summing to 39 s.", "The learned potential PET-OMat, finite-difference Hessian to precondition DFT's relaxation, 2 runs (2 atoms): 7 to 10 s each on 4 vCPUs (AMD EPYC).", "VASP, vdW-DF3-opt2 relaxation, 2 runs (2 atoms, 3 steps): 36 s (3,456 k-points) and 2.8 min (1,458 k-points) on 16 vCPUs.", "VASP, vdW-DF3-opt2 single point with band energies (2 atoms, 1,458 k-points, bands at 140 k-points): 17 s on 16 vCPUs (Intel Xeon).", "Together these used 71 vCPU-minutes."]}}